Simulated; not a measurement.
{"formula": "CoNi7Pt4", "space_group": "P-1", "property": "Bader charges", "method": {"name": "r²SCAN, with Bader's analysis of the density", "program": "our DFT code", "known_error": "In our tests on over 100 crystals, our DFT code's and VASP's mean charges of an element differed by 0.01 e in the median, and by about 0.3 e at most, in perchlorates, where our DFT code's match a calculation with all the electrons."}, "notes": ["A Bader charge is not an oxidation state: in a salt it's usually smaller, and in an alloy it also counts how the atoms share the space.", "Our own script averages the atoms' charges, and gives any maximum of the density on a bond between two like atoms of a non-metal or metalloid to those atoms.", "Electrons between the atoms, as in an electride, count as an atom's unless the density has a maximum there.", "The values leave out spin–orbit coupling.", "The remaining notes are on the crystal's structure and ground state.", "r²SCAN puts the magnetic metals Cr, Fe and Co too low in energy beside many of their compounds, so one that has been made can seem unstable, most of all where that element is among its competing phases.", "r²SCAN can give a metal moments that are too large, or that the real one lacks, and can choose the wrong order."], "structure": {"cell": {"a": 5.169, "b": 5.779, "c": 5.79, "alpha": 72.86, "beta": 77.87, "gamma": 64.27}, "sites": [["Co", "1a", 0, 0, 0], ["Ni", "1d", 0.5, 0, 0], ["Ni", "2i", 0.0909, 0.1619, 0.323], ["Ni", "2i", 0.2489, 0.5035, 0.003], ["Ni", "2i", 0.3282, 0.6778, 0.3197], ["Pt", "2i", 0.1641, 0.34, 0.6801], ["Pt", "2i", 0.4104, 0.8227, 0.6739]], "relaxed_in": "r²SCAN", "starting_structure": "a calculated one from the Alexandria database"}, "values": {"mean_charges_e": {"Co": 0.45, "Ni": 0.24, "Pt": -0.53}, "mean_basin_volumes_Å3": {"Co": 10.1, "Ni": 10.4, "Pt": 16.4}}, "ground_state": {"method": "r²SCAN", "program": "our DFT code", "energy_above_hull_meV_per_atom": 22, "magnetic_order": "ferromagnetic"}, "run_times": {"this_property": ["Our DFT code, r²SCAN single point with Bader charges (12 atoms, 693 k-points, spin-polarised): 3.5 min on 16 vCPUs (AMD EPYC)."]}}